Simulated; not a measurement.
{"formula": "Sr3CaTa2O9", "space_group": "P2_1/c", "property": "relaxed structure and formation energy", "method": {"name": "r²SCAN", "program": "dft", "known_error": "On oxides and halides in our tests, it missed measured formation enthalpies by 0.07 eV per atom and volumes by 1% on average. Its competing phases and elements may have used any of our builds. Put on one zero, their energies agreed within 0.13 meV per atom in nine of ten, but about one magnetic run in fifty ended in another state."}, "notes": ["A learned potential took the relaxation's first steps, and DFT finished it. No distortion of lower symmetry was looked for, except any that an order of spins or orbitals brings, so the crystal may be unstable against one.", "The values with spin–orbit coupling rest on a further run, with no atom moved. All the others leave it out.", "The hull is built from a list of measured and predicted phases of these elements, in the same method. Most of those were relaxed by a learned potential and then loosely by DFT, which in a few left the potential's cell as it was.", "In our tests the cohesive energies of 22 transition metals missed by 0.4 eV per atom on average, and a compound carries its elements' errors in proportion.", "A label such as Sr1 counts that element's sites, in the structure's order.", "The formation energy is relative to fcc Sr (ferromagnetic in r²SCAN, unlike the real metal; the moments lower that metal by about 8 meV per Sr atom), fcc Ca, bcc Ta and O₂ molecules.", "Our list of phases has no other structure of this formula, so none was compared.", "In a wide-gap oxide of Ti, V, Nb, Ta, Mo or W, the gap in r²SCAN is typically 0 to 15% below the measured edge of absorption, by our tests."], "structure": {"cell": {"a": 14.228, "b": 5.806, "c": 9.969, "beta": 90.19}, "sites": [["Sr", "4e", 0.0831, 0.0373, 0.3354], ["Sr", "4e", 0.2522, 0.5313, 0.508], ["Sr", "4e", 0.4114, 0.0327, 0.6672], ["Ca", "2a", 0, 0, 0], ["Ca", "2b", 0.5, 0, 0], ["Ta", "4e", 0.1645, 0.5052, 0.1719], ["Ta", "4e", 0.3348, 0.0037, 0.3388], ["O", "4e", 0.0663, 0.1891, 0.6035], ["O", "4e", 0.093, 0.7225, 0.6342], ["O", "4e", 0.1193, 0.0231, 0.8517], ["O", "4e", 0.2267, 0.5153, 0.9837], ["O", "4e", 0.2509, 0.2184, 0.2186], ["O", "4e", 0.273, 0.7231, 0.2408], ["O", "4e", 0.3797, 0.2277, 0.9304], ["O", "4e", 0.4043, 0.6989, 0.9536], ["O", "4e", 0.4333, 0.0203, 0.2082]], "relaxed_in": "r²SCAN", "before_relaxation": {"source": "a guess, made by putting other elements into another crystal's structure, and relaxing or resizing it with learned potentials", "space_group": "P2_1/c", "cell": {"a": 14.219, "b": 5.807, "c": 9.974, "beta": 90.23}, "sites": [["Sr", "4e", 0.0833, 0.0362, 0.3353], ["Sr", "4e", 0.2522, 0.5296, 0.5077], ["Sr", "4e", 0.4111, 0.0312, 0.6667], ["Ca", "2a", 0, 0, 0], ["Ca", "2b", 0.5, 0, 0], ["Ta", "4e", 0.1646, 0.5051, 0.1716], ["Ta", "4e", 0.3349, 0.0034, 0.3386], ["O", "4e", 0.0662, 0.1888, 0.6034], ["O", "4e", 0.0934, 0.7222, 0.6338], ["O", "4e", 0.1192, 0.023, 0.8515], ["O", "4e", 0.2265, 0.5146, 0.9838], ["O", "4e", 0.2513, 0.2192, 0.2187], ["O", "4e", 0.2731, 0.724, 0.2404], ["O", "4e", 0.3802, 0.2295, 0.9311], ["O", "4e", 0.4032, 0.701, 0.9539], ["O", "4e", 0.4339, 0.0201, 0.2088]]}}, "values": {"formation_energy_eV_per_atom": -3.337, "energy_above_hull_meV_per_atom": 0, "cohesive_energy_eV_per_atom": 6.6, "band_gap_eV": 4.31, "gap_is_direct": true, "least_direct_gap_eV": 4.31, "density_g_per_cm3": 6.52, "volume_Å3_per_atom": 13.73, "magnetic_order": "none", "formation_energy_with_spin_orbit_eV_per_atom": -3.336, "band_gap_with_spin_orbit_eV": 4.22, "least_direct_gap_with_spin_orbit_eV": 4.22, "dimensions_of_bonding": 3, "is_polar": false, "nearest_neighbours_Å": {"Ta–O": 1.91, "Ca–O": 2.26, "Sr–O": 2.47}, "neighbours": {"Sr1": "12 O (8 at 2.51 to 2.88 and 4 at 3.30 to 3.50 Å)", "Sr2": "10 O at 2.47 to 3.27 Å [2 more O at 3.41 to 3.44 Å]", "Sr3": "10 O at 2.52 to 3.25 Å [1 more O at 3.45 Å]", "Ca1 and Ca2": "6 O at 2.26 to 2.29 Å [CaO₆ octahedron, angles 86 to 94°]", "Ta1 and Ta2": "6 O at 1.91 to 2.12 Å [TaO₆ octahedron, uneven bonds, angles 86 to 94°]", "O1, O7 and O8": "1 Ta at 1.91 to 1.92 Å, 1 Ca at 2.26 to 2.28 Å and 3 Sr at 2.48 to 3.05 Å", "O2": "1 Ta at 1.92 Å, 1 Ca at 2.28 Å and 3 Sr (1 at 2.51, 1 at 2.82 and 1 at 2.88 Å)", "O3": "1 Ta at 1.91 Å, 1 Ca at 2.26 Å and 3 Sr (1 at 2.47, 1 at 2.61 and 1 at 3.30 Å)", "O4": "2 Ta at 2.08 and 2.12 Å (158° apart) and 4 Sr (2 at 2.54 to 2.67 and 2 at 3.20 to 3.21 Å)", "O5 and O6": "2 Ta at 2.09 to 2.12 Å (157 to 158° apart) and 3 Sr at 2.55 to 2.90 Å", "O9": "1 Ta at 1.92 Å, 1 Ca at 2.29 Å and 4 Sr (2 at 2.55 to 2.65 and 2 at 3.25 to 3.27 Å)"}, "shortest_distances_of_other_pairs_Å": {"Sr–Ca": 3.36, "Sr–Ta": 3.37}, "lowest_mixture_of_other_formulas": [{"formula": "Sr5Ta4O15", "space_group": "P-3c1", "share_of_atoms": 0.533, "formation_energy_eV_per_atom": -3.329, "structure_is_from": "the Materials Project"}, {"formula": "Sr4Ta2O9", "space_group": "P2_1/c", "share_of_atoms": 0.333, "formation_energy_eV_per_atom": -3.276, "structure_is_from": "Alexandria"}, {"formula": "CaO", "space_group": "Fm-3m", "share_of_atoms": 0.133, "formation_energy_eV_per_atom": -3.219, "structure_is_from": "the Materials Project"}], "energy_above_that_mixture_meV_per_atom": -41}, "notes_on_the_results": {"notes": ["Through its 12 O, Sr1 shares faces with 5 Sr, 3 Ca and 5 Ta, an edge with 1 Sr, and corners with 11 Sr. Through its 10 O, Sr2 shares faces with 4 Sr, 1 Ca and 3 Ta, edges with 2 Sr, 1 Ca and 3 Ta, and corners with 8 Sr. Through its 10 O, Sr3 shares faces with 2 Sr, 1 Ca and 3 Ta, edges with 4 Sr, 2 Ca and 2 Ta, and corners with 9 Sr. Through its 6 O, Ca1 shares faces with 6 Sr, edges with 2 Sr, and corners with 6 Ta. Through its 6 O, Ca2 shares faces with 4 Sr, edges with 4 Sr, and corners with 6 Ta. Through its 6 O, Ta1 shares faces with 6 Sr, edges with 2 Sr, and corners with 3 Ca and 3 Ta (Ta–O–Ta 157 to 158°). Through its 6 O, Ta2 shares faces with 5 Sr, edges with 3 Sr, and corners with 3 Ca and 3 Ta (Ta–O–Ta 157 to 158°).", "The relaxed crystal is itself among the listed phases, one built by analogy with a form of Sr₃CaRu₂O₉.", "No moments survive from a start with parallel spins.", "The band gap is direct, at Γ. The valence bands are as high at the zone-boundary point k = (0.5, 0, 0), to within 0.01 eV. Here k is in the reciprocal axes of the conventional cell."]}, "run_times": {"relaxation_and_ground_state": ["The learned potential PET-MAD, first guess at the structure, which DFT may not use (60 atoms): 25 s on 4 vCPUs (AMD EPYC).", "r²SCAN single point, 2 runs (60 atoms): 21 s (12 k-points, spin-polarised) and 28 s (48 k-points) on 16 vCPUs (AMD EPYC).", "r²SCAN single point (60 atoms, 8 k-points): 32 s on 4 vCPUs (AMD EPYC).", "r²SCAN relaxation (60 atoms, 12 k-points, 5 steps): 24 s on 16 vCPUs (AMD EPYC).", "r²SCAN single point with band energies, 2 runs (60 atoms, 12 k-points): 28 s (bands at 26 k-points) and 39 s (bands at 45 k-points) on 16 vCPUs (AMD EPYC).", "r²SCAN+SOC single point with band energies (60 atoms, 8 k-points, bands at 12 k-points): 73 s on 16 vCPUs (AMD EPYC).", "Together these used 61 vCPU-minutes."]}}